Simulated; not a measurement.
{"formula": "Sc3Co6P5", "space_group": "Pmmn", "property": "plasma frequency and Fermi velocity", "method": {"name": "r²SCAN", "program": "The DFT code and BoltzTraP2 26.3.1", "known_error": "In our tests on 28 metals, its plasma frequencies missed the measured ones by 13% in the median and were mostly too high, most of all in the magnets Fe and FeSn, at 1.7 and 2.6 times the measured."}, "notes": ["BoltzTraP2 interpolated the bands from 725 irreducible k-points. The sums over the Fermi surface are at 300 K, without spin–orbit coupling. The plasma frequency is Drude's, unscreened. All electrons are taken to have one mean free path λ, which isn't calculated. Correlations that make electrons heavier are left out.", "These are the figures of the magnetic order that is given, and can change much with that order.", "The remaining notes are on the crystal's structure and ground state.", "r²SCAN puts the magnetic metals Cr, Fe and Co too low in energy beside many of their compounds, so one that has been made can seem unstable, most of all where that element is among its competing phases.", "r²SCAN can give a metal moments that are too large, or that the real one lacks, and can choose the wrong order."], "structure": {"origin_choice": 2, "cell": {"a": 3.61, "b": 11.228, "c": 8.837}, "sites": [["Sc", "2a", 0.25, 0.25, 0.2423], ["Sc", "4e", 0.25, 0.5925, 0.2543], ["Co", "2b", 0.25, 0.75, 0.0139], ["Co", "2b", 0.25, 0.75, 0.5215], ["Co", "4e", 0.25, 0.0804, 0.4895], ["Co", "4e", 0.25, 0.5543, 0.905], ["P", "2a", 0.25, 0.25, 0.6191], ["P", "4e", 0.25, 0.1307, 0.9755], ["P", "4e", 0.25, 0.5773, 0.6539]], "relaxed_in": "r²SCAN", "starting_structure": "a calculated one from the Alexandria database"}, "values": {"plasma_frequency_eV": 2.37, "rms_fermi_velocity_1e5_m_per_s": 2.4, "resistivity_times_mean_free_path_1e-16_ohm_m2": 22.5, "lowest_plasma_frequency_eV": 1.79, "highest_plasma_frequency_eV": 3.05, "resistivity_times_mean_free_path_along_best_axis_1e-16_ohm_m2": 14.3, "resistivity_times_mean_free_path_along_worst_axis_1e-16_ohm_m2": 38.5, "spin_polarisation_of_current_percent": -5}, "ground_state": {"method": "r²SCAN", "program": "dft", "energy_above_hull_meV_per_atom": 48, "magnetic_order": "ferrimagnetic"}, "notes_on_the_results": {"notes": ["The plasma frequency is 3.05 eV along a, 2.10 along b and 1.79 along c, with a root mean square of 2.37.", "The resistivity times λ is 14.3 × 10⁻¹⁶ Ω m² along a, 26.8 along b and 38.5 along c, with a harmonic mean of 22.5.", "The mean plasma frequency is 1.64 eV for the majority spin and 1.72 eV for the minority spin, which add in squares. In these sums the two spins have 0.28 and 0.20 states per eV and atom, with root-mean-square velocities of 2.15 and 2.72 × 10⁵ m/s. With one relaxation time, the current's spin polarisation is 5%, in favour of the minority spin."]}, "run_times": {"this_property": ["r²SCAN single point with band energies, 12 runs (28 atoms, 240 k-points, spin-polarised): from 38 s (bands at 50 k-points) to 3.7 min (bands at 242 k-points) on 16 vCPUs, summing to 28 min.", "BoltzTraP2, band interpolation and Boltzmann transport, 4 runs (28 atoms): from 4 s (29 bands, 50 irreducible k-points) to 8 s (30 bands, 725 irreducible k-points) on 4 vCPUs, summing to 23 s.", "Together these used 7.6 vCPU-hours."]}}